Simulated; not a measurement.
{"formula": "Na8CmSi6O18", "space_group": "R-3m", "property": "effective masses", "method": {"name": "r²SCAN without spin–orbit coupling or phonons, as the bare bands' conductivity masses, averaged over each edge's carriers at 300 K", "program": "The DFT code and BoltzTraP2 26.3.1"}, "notes": ["A carrier's mass is the harmonic mean over directions.", "The distance to the next band is the least at one k-point, among the states within 0.1 eV of the edge.", "A density-of-states mass is that of one band with both spins which would hold as many carriers.", "The moments are held in their order, which a real crystal may have lost at 300 K. Another order, even of nearly the same energy, can halve or double a heavy mass.", "In reality an actinide's 5f bands are much changed by spin–orbit coupling and by correlation, which are left out, so the figures for any edge that is made of them are only a rough guide.", "Coordinates of k are in the reciprocal axes of the conventional cell.", "The remaining notes are on the crystal's structure and ground state.", "Nearly all the compounds of Cm from which the hull is built are copies of like elements' compounds, so a missing competing phase is likelier than usual.", "A partly filled 5f shell has several states in r²SCAN, and a calculation can end in one that is up to 0.1 eV per atom above the lowest, with another gap and another ranking of the magnetic orders.", "The ground state's moments on curium are the spins alone, without the orbital moments that spin–orbit coupling brings. The real moments on curium, and their order, may be quite different, or they may vanish.", "r²SCAN puts the filled 5f levels of curium too high and the empty ones too low, so the real gap may be much wider than r²SCAN's, as it was by 1.5 to 2 eV in our tests of three dioxides.", "The ground state's two gaps alone don't show whether spin–orbit coupling has inverted the bands.", "r²SCAN can choose the wrong magnetic order, or give one to a crystal that really has none."], "caution": "Some of these results are doubtful; see the notes after them.", "structure": {"cell": {"a": 10.498, "c": 13.254}, "sites": [["Na", "6c", 0, 0, 0.2494], ["Na", "9d", 0.5, 0, 0.5], ["Na", "9e", 0.5, 0, 0], ["Cm", "3a", 0, 0, 0], ["Si", "18h", 0.149, 0.851, 0.5674], ["O", "18g", 0.2505, 0, 0.5], ["O", "18h", 0.0954, 0.9046, 0.1048], ["O", "18h", 0.1127, 0.8873, 0.6759]], "relaxed_in": "r²SCAN", "starting_structure": "a guess, made by putting other elements into another crystal's structure, with its cell estimated from like compounds, by learned potentials and a fit to DFT's volumes"}, "values": {"electron_mass_mₑ": 3.6, "electron_masses_by_direction_mₑ": {"in the ab plane": 2.7, "along c": 9.2}, "electron_density_of_states_mass_mₑ": 1.9, "effective_density_of_conduction_states_at_300_K_per_cm3": 6.5e+19, "conduction_bottom_at": "zone-boundary point k = (0, 0, 1.5)", "distance_to_the_next_conduction_band_of_its_spin_eV": 4.81, "distance_to_the_conduction_bottom_of_the_other_spin_eV": 3.08, "hole_mass_mₑ": 6.7, "hole_masses_by_direction_mₑ": {"in the ab plane": 4.9, "along c": 25}, "hole_density_of_states_mass_mₑ": 6.3, "effective_density_of_valence_states_at_300_K_per_cm3": 4e+20, "valence_top_at": "zone-boundary point k = (0, 0, 1.5)", "distance_to_the_next_valence_band_of_its_spin_eV": 0.0, "distance_to_the_valence_top_of_the_other_spin_eV": 0.52}, "ground_state": {"method": "r²SCAN", "program": "dft", "energy_above_hull_meV_per_atom": 27, "magnetic_order": "ferromagnetic", "kind_of_order_is_decided_in_this_method": false}, "notes_on_the_results": {"notes": ["Two bands of one spin meet at the valence top, to within 5 meV.", "The gap of these bands, 0.17 eV, is well under HSE06's, 1.41, so their edges may be other states than the real ones, or have other shapes.", "The remaining notes are on the crystal's structure and ground state.", "The magnetic order is undecided, since the lowest states are too close to rank with confidence. The spins lie 7.5 Å or more apart and hardly couple, so they would be paramagnetic at all but the lowest temperatures.", "The gap depends on the order: in r²SCAN and on the same k-points, another state, with opposed spins and no net moment, has a gap that is 0.09 eV wider."], "on_the_method": {"known_error": "We have no test on magnets or on bands as narrow as its electrons' and holes', whose masses depend strongly on the functional, and whose real carriers often hop as small polarons."}}, "run_times": {"this_property": ["r²SCAN single point with band energies, 5 runs (33 atoms, 108 k-points, spin-polarised): from 67 s (bands at 23 k-points) to 3.6 min (bands at 320 k-points) on 16 vCPUs (Intel Xeon), summing to 11 min.", "BoltzTraP2, band interpolation and Boltzmann transport (33 atoms, 3 bands, 144 irreducible k-points): 3 s on 4 vCPUs (AMD EPYC).", "Together these used 2.9 vCPU-hours."]}}